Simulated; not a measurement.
{"formula": "LiTeI4", "space_group": "Cccm", "property": "electric field gradients and quadrupole couplings", "method": {"name": "r²SCAN+rVV10", "program": "dft", "known_error": "In our tests on 74 crystals, 83 quadrupole couplings of various elements lay typically 10% from the measured ones, and within 25% four times in five, though small ones can be far off."}, "notes": ["The gradients are for atoms at rest. Vzz is the tensor's principal value of largest size. A coupling is the size of eQVzz/h, for the isotope's tabulated quadrupole moment Q (Stone, IAEA, INDC(NDS)-0833, 2021). A site's number counts its element's sites in the structure's order.", "Spin–orbit coupling is left out, which can move the gradients at and beside Te and I. In our tests it moved some heavy elements' by next to nothing, and Bi's in Bi₂Se₃ by over half."], "caution": "Some of these results are doubtful; see the notes after them.", "values": {"sites": {"Li": {"Vzz_1e21_V_per_m2": 0.01}, "Te": {"Vzz_1e21_V_per_m2": 28.9, "asymmetry": 0.04}, "I1": {"Vzz_1e21_V_per_m2": 89.4, "asymmetry": 0.11, "Vzz_axis": "towards a neighbouring Te", "isotope": "127I", "quadrupole_coupling_size_MHz": 1487, "highest_NQR_line_MHz": 445}, "I2": {"Vzz_1e21_V_per_m2": 55.7, "asymmetry": 0.04, "Vzz_axis": "along b (towards a neighbouring Te)", "isotope": "127I", "quadrupole_coupling_size_MHz": 927, "highest_NQR_line_MHz": 278}}}, "structure": {"cell": {"a": 8.667, "b": 11.728, "c": 8.595}, "sites": [["Li", "4a", 0, 0, 0.25], ["Te", "4e", 0.25, 0.25, 0], ["I", "8h", 0, 0.2529, 0.25], ["I", "8l", 0.2418, 0, 0]], "relaxed_in": "r²SCAN+rVV10", "starting_structure": "a guess, made by putting other elements into another crystal's structure, and relaxing or resizing it with learned potentials"}, "ground_state": {"method": "r²SCAN+rVV10", "program": "dft", "energy_above_hull_meV_per_atom": 34, "magnetic_order": "none"}, "notes_on_the_results": {"notes": ["By Löwdin's projections, I1's p orbital along the axis of Vzz holds 1.35 electrons, and the two across it 1.93 each on average; I2's p orbital along the axis of Vzz holds 1.50 electrons, and the two across it 1.91 each on average. These counts move charge from anions to cations, so they compare only between sites with like neighbours, and to about 0.03 electron. In our tests such counts followed large changes of a gradient, but not always those of about 10%.", "At Li and Te, a coarser mesh of k-points may change the gradient by up to a quarter, or by 0.04 × 10²¹ V/m² where it is small.", "At Li the asymmetry comes out as 0.18, and 7Li's coupling and highest NQR line as 0.0084 and 0.0042 MHz. Only Vzz is given as a value, and it shows only that the gradient is near zero, since in a metal so small a one may be mostly the k-mesh's noise.", "The remaining notes are on the crystal's structure and ground state.", "In our runs, under 1% of the halogen-rich crystals that began from a measured structure were metals without moments. So the real crystal may distort, split its valences or take moments, and have a gap, though HSE06 seldom opened one in such a metal's own structure."]}, "run_times": {"this_property": ["r²SCAN+rVV10 single point with electric field gradients, 2 runs (12 atoms): 20 s (192 k-points) and 22 s (432 k-points) on 16 vCPUs (Intel Xeon).", "r²SCAN+rVV10 single point (12 atoms, 192 k-points): 33 s on 16 vCPUs (Intel Xeon).", "Together these used 20 vCPU-minutes."]}}